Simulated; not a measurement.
{"formula": "CaYCu2Si2", "space_group": "P-3m1", "property": "plasma frequency and Fermi velocity", "method": {"name": "r²SCAN", "program": "The DFT code and BoltzTraP2 26.3.1", "known_error": "In our tests on 28 metals, its plasma frequencies missed the measured ones by 13% in the median and were mostly too high, most of all in the magnets Fe and FeSn, at 1.7 and 2.6 times the measured."}, "notes": ["BoltzTraP2 interpolated the bands from 516 irreducible k-points. The sums over the Fermi surface are at 300 K, without spin–orbit coupling. The plasma frequency is Drude's, unscreened. All electrons are taken to have one mean free path λ, which isn't calculated. Correlations that make electrons heavier are left out."], "structure": {"cell": {"a": 4.049, "c": 8.193}, "sites": [["Ca", "1a", 0, 0, 0], ["Y", "1b", 0, 0, 0.5], ["Cu", "2d", "1/3", "2/3", 0.2584], ["Si", "2d", "1/3", "2/3", 0.7394]], "relaxed_in": "r²SCAN", "starting_structure": "a calculated one from the Alexandria database"}, "values": {"plasma_frequency_eV": 3.86, "rms_fermi_velocity_1e5_m_per_s": 6.75, "resistivity_times_mean_free_path_1e-16_ohm_m2": 23.4, "lowest_plasma_frequency_eV": 0.66, "highest_plasma_frequency_eV": 4.7, "resistivity_times_mean_free_path_along_best_axis_1e-16_ohm_m2": 15.7, "resistivity_times_mean_free_path_along_worst_axis_1e-16_ohm_m2": 830}, "ground_state": {"method": "r²SCAN", "program": "dft", "energy_above_hull_meV_per_atom": 0, "magnetic_order": "none"}, "notes_on_the_results": {"notes": ["The plasma frequency is 4.70 eV in the ab plane and 0.66 along c, with a root mean square of 3.86. On their own k-mesh, these sums have 0.24 states per eV and atom at the Fermi level.", "The resistivity times λ is 15.7 × 10⁻¹⁶ Ω m² in the ab plane and 830 along c, with a harmonic mean of 23.4."]}, "run_times": {"this_property": ["r²SCAN single point with band energies, 2 runs (6 atoms, 450 k-points): 14 s (bands at 98 k-points) and 19 s (bands at 202 k-points) on 4 vCPUs (AMD EPYC).", "r²SCAN single point with band energies, 3 runs (6 atoms, 450 k-points): from 8 s (bands at 320 k-points) to 13 s (bands at 516 k-points) on 16 vCPUs (AMD EPYC), summing to 30 s.", "BoltzTraP2, band interpolation and Boltzmann transport, 3 runs (6 atoms, 6 bands): from 6 s (98 irreducible k-points) to 8 s (516 irreducible k-points) on 4 vCPUs (AMD EPYC), summing to 21 s.", "Together these used 12 vCPU-minutes."]}}